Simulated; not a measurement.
{"formula": "CaH4C4O6", "space_group": "C222_1", "property": "spin–orbit splittings at the band edges", "method": {"name": "r²SCAN with spin–orbit coupling", "program": "dft", "known_error": "In our tests on 11 semiconductors with no atom heavier than tellurium, r²SCAN's split-off energies were typically 5% under the measured ones (in Carrier and Wei, arXiv:cond-mat/0403409), while its gaps are usually too narrow, and its spin splittings have had only one test against measurement (Sakano et al., arXiv:1205.3005)."}, "notes": ["The bands, and so the gap, were made self-consistent with spin–orbit coupling, with no atom moved.", "Coordinates of k are in the reciprocal axes of the conventional cell.", "The remaining notes are on the crystal's structure and ground state.", "The gap in r²SCAN is typically 20 to 30% too narrow, by our tests."], "values": {"r²SCAN_gap_without_the_coupling_eV": 5.22, "r²SCAN_gap_with_the_coupling_eV": 5.22, "valence_top_at": "near k = (0.5, 0, 0)", "conduction_bottom_at": "near k = (0, 0, 0.46)", "valence_spin_splitting_meV": 1, "conduction_spin_splitting_meV": 0}, "structure": {"cell": {"a": 7.64, "b": 9.894, "c": 7.206}, "sites": [["Ca", "4b", 0, 0.0883, 0.25], ["H", "8c", -0.0043, 0.3828, 0.5421], ["H", "8c", 0.1597, 0.4502, 0.2614], ["C", "8c", 0.0681, 0.3623, 0.6702], ["C", "8c", 0.1571, 0.2253, 0.6462], ["O", "8c", 0.0679, 0.1323, 0.5738], ["O", "8c", 0.1873, 0.2856, 0.2021], ["O", "8c", 0.2002, 0.4588, 0.7019]], "relaxed_in": "r²SCAN", "starting_structure": "a measured one from the Crystallography Open Database"}, "ground_state": {"method": "r²SCAN", "program": "dft", "energy_above_hull_meV_per_atom": 137, "magnetic_order": "none"}, "notes_on_the_results": {"notes": ["Without the coupling, neither edge is a threefold level that lies clear of the other bands, so no split-off energy is given.", "Spins at the valence edge: the band's two branches lie 1.4 meV apart. The edge is a valley away from the k-points at which time reversal makes them meet, so it has no linear coefficient.", "Spins at the conduction edge: the band's two branches lie within 1 meV of each other. The edge lies 0.036 Å⁻¹ from the zone-boundary point k = (0, 0, 0.5), where time reversal makes them meet, and 1.4 meV lower than the band there. That is more than the splitting, so the edge has been moved by something else, and no linear coefficient describes it."]}, "run_times": {"this_property": ["r²SCAN+SOC single point with band energies (30 atoms, 36 k-points, with a search for the band edges over many further k-points): 58 s on 16 vCPUs (AMD EPYC)."]}}